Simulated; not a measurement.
{"case": "H as an interstitial at the interface of C49-TiSi₂(010) on Si₀.₅Ge₀.₅(001)", "method": "The results below are calculated by density functional theory, and not measured. Each follows the name of its functional. The learned potential PET-MAD relaxed 346 starting structures. From its lowest, the roomiest holes and displacements of the best, r²SCAN in our DFT code (PAW, 500 eV, Gaussian smearing of 0.1 eV) relaxed 37 to 0.02 eV/Å on a shifted 3×3 k-mesh, and gave the listed sites' values on 5×5. The slab has a dipole correction. Its two ends are held, at the distance that PET-MAD's relaxation or else the clean cell gave, unless r²SCAN's stress across it was over 0.3 GPa and so reset that. HSE06, also in our DFT code, ran on the whole cell at r²SCAN's structures. Its value is its difference from r²SCAN on 3×3, added to r²SCAN's. Taking that on 2×2 instead moves the energies and shifts that are given by up to 0.03 eV. For 2 of HSE06's sites our DFT code warned that a state with a gap or unpaired electrons might lie lower, which wasn't pursued. Band edges are the bulk crystal's in the same functional, placed in the cell by the potential at its atoms. For the lower density, only each region's lowest site, and any undistorted rival of a distorted one, were relaxed again by r²SCAN in a wider cell, with spin where they had it and values on 3×3. The meshes leave a change of under about 0.03 eV between the densities unresolved. A site has spin only where a moment is given. Nothing has spin–orbit coupling.", "check_against_measurements": "This method failed its check against measurements: r²SCAN missed 14 segregation and partition energies at silicides and germanides by 0.46 eV (root mean square), against 0.28 eV for guessing zero, though nearly all of those rest on one study each and about half weren't at equilibrium. Its shifts at the lowest site missed 22 measured changes in the effective barrier, mostly at unknown densities of dopant, by 0.26 eV, against 0.29 eV for guessing no change, and had the right sign for only 11 of the 15 that were 0.1 eV or more. No measurement tested the segregation energy from the semiconductor's interior, which site is lowest, the barriers themselves, or any value in HSE06 or at the lower density.", "numerical_checks": "In 24 cases at contacts, r²SCAN single points in VASP came within 0.08 eV of our DFT code's for one segregation energy each and any shift, and a finer k-mesh moved those by up to 0.04 eV. A longer search found no lower site for that energy but for a form of Se in Si that only a dense sheet can take. A slab thinner by a fifth moved four dopants' energies at one contact by up to 0.07 eV from the semiconductor's interior and 0.13 eV from the metal's.", "limits": "This is one ordered interface at 0 K, with one dopant atom in each cell. It has no steps, dislocations, vacancies, clusters or second phases, which can dominate a real sample, and nothing tests whether so much of the dopant would dissolve.", "interface": "Calculated figures here are r²SCAN's, unless another method is named. C49-TiSi₂ (space group Cmcm, with a = 3.53, b = 13.52 and c = 3.57 Å before straining) is laid with its (010) face on Si₀.₅Ge₀.₅(001), and its [1 0 1] direction along the semiconductor's [2 1 0]. The semiconductor has r²SCAN's own lattice, and the contact is strained to fit it, by −1.0% both along that direction and across it, with a shear strain of 0.5%. That leaves it under a mean compression of 2.8 GPa, which a relaxed film lacks. That stress raises a dopant's energy inside the contact by about 0.09 eV for each 5 Å³ that it adds, and does the opposite for one that shrinks the crystal. This orientation was picked because it fits a small cell, and needn't be the one in which a real film grows. The SiGe is an ordered stand-in for the random alloy, in which every atom has two Si and two Ge neighbours. The Si₀.₅Ge₀.₅ ends in a plane of 2 Si and 2 Ge, with 1 bond between those atoms. The next plane has 5 Si, and the one over it 5 Ti. The bonds from the semiconductor to the contact, up to 1.2 times the sum of the covalent radii, are 3 Ge–Si of 2.45 to 2.68 Å, 2 Si–Si of 2.37 to 2.39 Å, 2 Si–Ti of 2.64 to 2.83 Å and 2 Ge–Ti of 2.68 to 2.81 Å. The slab has 29 Å of the semiconductor under 17 Å of the contact. The contact's far face is held on the strained crystal's sites, and is bare. Hydrogen closes every bond of the semiconductor's far face. The learned potential PET-MAD searched over where each crystal ends and how the two lie, with single atoms of Ti and Si added or removed, and r²SCAN relaxed 10 of its lowest structures. The lowest of those was taken. Short anneals with that potential then found no lower arrangement of the same atoms, and in r²SCAN another is only 0.16 eV higher. The search may have missed a lower structure, and kept only abrupt ones, so any mixing or further reaction of the two crystals is left out. The structure wasn't compared with a measured one.", "definitions": "The segregation energy is that of the cell with H on the lowest site found at the interface, less that with it on the lowest found in one side's interior, both as an interstitial. It is negative where the dopant prefers the interface, which reaches from about 3.0 Å under the boundary to 4.6 Å over it. The boundary is the height at which Si₀.₅Ge₀.₅, below, meets C49-TiSi₂. The energies in sites count from that lowest site at the interface. Every cell is neutral and has one dopant, so in an interior too the dopants form a sheet. Its carriers can pass to the other side, 1 to 2 nm away, so that reference isn't a bulk crystal's at a set Fermi level. The shift is the doped cell's barrier for electrons less the clean cell's, from the electrostatic potential at the deep atoms of each side, so that it includes any band bending in the first 1 to 2 nm. The barrier for holes changes by as much the other way. A barrier lies between the Fermi level and a band edge of bulk Si₀.₅Ge₀.₅, and is negative where the Fermi level is in that band. H was also tried in place of Ge, Si or Ti, with DFT only where the potential put that near the lowest. Sites that replace different atoms are compared at the chemical potentials that the crystals Si, Ge and TiSi₂ set.", "dopant_density_in_1e14_per_cm2": 1.62, "segregation_energy_eV": {"from the interior of Si₀.₅Ge₀.₅": {"r2SCAN": -1.75, "HSE06": -1.85}, "from the interior of C49-TiSi₂": {"r2SCAN": -1.05, "HSE06": -1.04}}, "electron_barrier_shift_eV": {"r2SCAN": 0.01, "HSE06": 0.04}, "lowest_site_at_the_interface": {"relaxed_in": "r2SCAN", "place": "the interface", "sort": "as an interstitial", "height_over_the_boundary_A": -0.2, "neighbours": "1 Si at 1.57 Å and 1 Ti at 1.94 Å"}, "partition_energy_eV": {"inside C49-TiSi₂ less inside Si₀.₅Ge₀.₅": {"r2SCAN": -0.7, "HSE06": -0.81}}, "barriers_eV": {"r2SCAN": {"clean": {"for electrons": 0.39, "for holes": 0.2}, "doped": {"for electrons": 0.4, "for holes": 0.19}}, "HSE06": {"clean": {"for electrons": 0.53, "for holes": 0.4}, "doped": {"for electrons": 0.57, "for holes": 0.36}}}, "at_a_lower_density_in_r2SCAN": {"dopant_density_in_1e14_per_cm2": 0.81, "segregation_energy_eV": {"from the interior of Si₀.₅Ge₀.₅": -1.69, "from the interior of C49-TiSi₂": -1.0}, "electron_barrier_shift_eV": 0.02, "neighbours_at_the_interface": "1 Si at 1.57 Å and 1 Ti at 1.92 Å"}, "sites": [{"relaxed_in": "r2SCAN", "place": "the interior of Si₀.₅Ge₀.₅", "sort": "as an interstitial", "height_over_the_boundary_A": -16.8, "neighbours": "2 Si at 1.63 Å", "counts_as_the_interface": false, "energy_eV": {"r2SCAN": 1.75, "HSE06": 1.85}, "raises_the_upper_ends_levels_against_the_lowers_by_eV": {"r2SCAN": 0.51}}, {"relaxed_in": "r2SCAN", "place": "the interior of Si₀.₅Ge₀.₅", "sort": "as an interstitial", "height_over_the_boundary_A": -15.5, "neighbours": "1 Si at 1.60 Å and 1 Ge at 1.68 Å", "counts_as_the_interface": false, "energy_eV": {"r2SCAN": 1.75}, "raises_the_upper_ends_levels_against_the_lowers_by_eV": {"r2SCAN": 0.49}}, {"relaxed_in": "r2SCAN", "place": "the interface", "sort": "as an interstitial", "height_over_the_boundary_A": -0.2, "neighbours": "1 Si at 1.57 Å and 1 Ti at 1.94 Å", "counts_as_the_interface": true, "energy_eV": {"r2SCAN": 0.0, "HSE06": 0.0}, "electron_barrier_shift_eV": {"r2SCAN": 0.01, "HSE06": 0.04}}, {"relaxed_in": "r2SCAN", "place": "the interface", "sort": "as an interstitial", "height_over_the_boundary_A": -0.1, "neighbours": "1 Si at 1.61 Å and 1 Ti at 2.00 Å", "counts_as_the_interface": true, "energy_eV": {"r2SCAN": 0.22}, "electron_barrier_shift_eV": {"r2SCAN": 0.09}}, {"relaxed_in": "r2SCAN", "place": "the interface", "sort": "as an interstitial", "height_over_the_boundary_A": 0.0, "neighbours": "1 Si at 1.63 Å and 1 Ti at 1.88 Å", "counts_as_the_interface": true, "energy_eV": {"r2SCAN": 0.16}, "electron_barrier_shift_eV": {"r2SCAN": 0.04}}, {"relaxed_in": "r2SCAN", "place": "the interface", "sort": "as an interstitial", "height_over_the_boundary_A": 0.0, "neighbours": "1 Si at 1.63 Å and 1 Ti at 1.88 Å", "counts_as_the_interface": true, "energy_eV": {"r2SCAN": 0.16}, "electron_barrier_shift_eV": {"r2SCAN": 0.03}}, {"relaxed_in": "r2SCAN", "place": "the interior of C49-TiSi₂", "sort": "as an interstitial", "height_over_the_boundary_A": 11.9, "neighbours": "2 Si at 1.75 to 1.78 Å and 2 Ti at 1.88 to 1.89 Å", "counts_as_the_interface": false, "energy_eV": {"r2SCAN": 1.06}}, {"relaxed_in": "r2SCAN", "place": "the interior of C49-TiSi₂", "sort": "as an interstitial", "height_over_the_boundary_A": 12.0, "neighbours": "2 Si at 1.74 to 1.82 Å and 2 Ti at 1.89 Å", "counts_as_the_interface": false, "energy_eV": {"r2SCAN": 1.05, "HSE06": 1.04}}], "change_in_an_electrons_potential_energy": {"about": "In r²SCAN, with the dopant on that lowest site: the median over the other atoms in slices of 4 Å, against the deep atoms of Si₀.₅Ge₀.₅.", "height_over_the_boundary_A": [-29, -26, -22, -18, -13, -10, -6, -2, 2, 7, 10, 14, 17], "eV": [0.0, 0.0, 0.0, 0.0, 0.0, 0.0, 0.0, 0.0, -0.01, 0.0, -0.01, -0.01, -0.01]}, "structures": {"about": "Cartesian positions in Å, both relaxed in r²SCAN. The doped one has the lowest site at the interface, and began from PET-MAD's relaxed structure. Atoms count from 1.", "cell": [[5.5488, 5.5488, 0.0], [-5.5488, 5.5488, 0.0], [0.0, 0.0, 61.5649]], "boundary_z": 37.86, "held_atoms": [1, 2, 3, 5, 17, 18, 19, 21, 33, 34, 35, 36, 37, 38, 39, 40, 141, 143, 144, 149, 151, 152, 157, 159, 160, 165, 167, 168, 173, 175, 176], "clean": ["Si -1.582 3.877 7.877", "Ge 1.146 6.705 7.832", "Si -0.002 8.294 9.186", "Si -1.340 6.912 10.558", "Ge -2.709 5.556 9.133", "Ge -4.159 4.162 10.533", "Si -0.030 11.051 11.935", "Si -1.361 9.669 13.323", "Ge -2.748 8.291 11.929", "Ge 1.350 1.354 13.316", "Si -0.029 2.739 14.712", "Si 4.187 6.904 16.099", "Ge 2.804 5.519 14.704", "Ge 1.355 4.133 16.095", "Si -0.030 5.520 17.485", "Ge -2.745 2.747 17.486", "Si -1.583 9.426 7.876", "Ge 1.146 1.156 7.832", "Si -0.001 2.745 9.186", "Si -1.340 1.363 10.557", "Ge 2.839 5.557 9.132", "Ge 1.390 4.162 10.533", "Si -0.029 5.502 11.935", "Si -1.361 4.120 13.323", "Ge 2.800 8.291 11.928", "Ge 1.351 6.903 13.316", "Si -0.029 8.288 14.711", "Si -1.362 6.904 16.097", "Ge -2.745 5.518 14.704", "Ge 1.355 9.681 16.096", "Si -0.030 11.068 17.487", "Ge -2.745 8.295 17.484", "H -2.648 2.873 7.648", "H -1.130 4.266 6.517", "H 0.110 5.599 7.601", "H 1.552 7.171 6.435", "H -2.649 8.422 7.647", "H -1.129 9.815 6.517", "H -5.438 5.599 7.603", "H 1.552 1.621 6.434", "Si -1.361 4.136 18.875", "Ge 1.353 6.910 18.874", "Si -0.031 8.298 20.265", "Si -1.362 6.913 21.655", "Ge -2.745 5.525 20.263", "Ge 1.354 9.689 21.651", "Si 5.518 5.531 23.037", "Si -1.360 9.697 24.429", "Ge -2.746 8.302 23.046", "Ge 1.349 1.367 24.432", "Si -0.033 2.757 25.822", "Si -1.364 1.373 27.217", "Ge 2.805 5.535 25.821", "Ge 1.354 4.148 27.205", "Si -0.034 5.550 28.578", "Ge -2.742 2.758 28.618", "Si -1.362 9.683 18.875", "Ge 1.354 1.362 18.874", "Si -0.029 2.751 20.263", "Si -1.362 1.365 21.648", "Ge 2.802 5.523 20.263", "Ge 1.354 4.139 21.656", "Si -0.031 5.529 23.046", "Si -1.365 4.140 24.431", "Ge -2.745 2.753 23.038", "Ge 1.356 6.920 24.431", "Si -0.026 8.314 25.817", "Si -1.363 6.923 27.187", "Ge -2.753 5.525 25.819", "Ge 1.352 9.695 27.227", "Si 5.511 5.539 28.615", "Ge -2.743 8.301 28.581", "Si -1.349 4.174 29.978", "Ge 1.338 6.918 29.994", "Si -0.038 8.316 31.386", "Si -1.367 6.929 32.778", "Ge -2.742 5.541 31.379", "Ge 1.355 9.706 32.771", "Si -0.046 0.081 34.066", "Si 4.239 4.278 35.501", "Ge -2.695 8.297 34.242", "Ge 1.319 1.363 35.595", "Si 0.000 2.793 37.016", "Ge 2.780 5.544 36.977", "Si -1.378 9.682 29.986", "Ge 1.362 1.386 29.989", "Si -0.005 2.806 31.364", "Si -1.366 1.388 32.647", "Ge 2.767 5.500 31.374", "Ge 1.348 4.147 32.866", "Si -0.097 5.554 34.225", "Si -1.397 4.051 35.541", "Ge 2.817 8.243 34.088", "Ge 1.342 6.957 35.579", "Si 0.414 8.819 36.805", "Ge -3.251 5.007 36.818", "Ti 1.372 9.676 39.329", "Ti -0.823 8.578 43.480", "Si 1.387 9.680 44.101", "Si -0.865 8.562 38.808", "Si 0.834 8.005 41.447", "Si -0.272 10.240 41.442", "Ti -3.046 7.458 39.523", "Ti 0.282 0.792 43.486", "Si -3.049 7.454 44.080", "Si 0.173 0.846 38.847", "Si -3.610 5.803 41.442", "Si 0.833 2.465 41.477", "Ti -0.785 3.019 39.524", "Ti 2.491 7.469 43.488", "Si -0.835 3.016 44.086", "Si 2.590 7.430 38.870", "Si 4.160 6.902 41.475", "Si -2.504 3.566 41.447", "Ti 3.556 5.240 39.526", "Ti 1.388 4.129 43.513", "Si 3.609 5.245 44.085", "Si 1.386 4.123 38.400", "Si 3.037 3.569 41.476", "Si 1.943 5.793 41.482", "Ti 0.274 6.353 39.535", "Ti -1.952 5.231 43.478", "Si 0.273 6.354 44.080", "Si -1.919 5.229 38.910", "Si -0.261 4.691 41.480", "Si -1.388 6.906 41.473", "Ti -3.608 5.793 46.298", "Si -0.280 10.235 45.687", "Ti 3.052 3.575 46.294", "Si 0.834 2.462 45.677", "Ti -0.277 4.685 46.294", "Si -2.495 3.575 45.687", "Ti 4.161 6.905 46.295", "Si 1.940 5.799 45.677", "Ti 0.832 8.016 46.297", "Si -1.388 6.904 45.679", "Ti -0.278 10.235 50.282", "Si -3.607 5.796 50.946", "Si 1.387 9.679 48.298", "Si 0.278 0.801 48.299", "Ti -3.052 7.461 53.073", "Si 0.277 0.802 52.583", "Si -3.607 5.796 55.065", "Si 0.832 2.467 55.065", "Ti 0.832 2.466 50.280", "Si 3.051 3.576 50.946", "Si -3.052 7.460 48.296", "Si 1.387 4.131 48.296", "Ti 3.606 5.241 53.073", "Si 1.387 4.131 52.585", "Si 3.051 3.577 55.065", "Si 1.942 5.796 55.065", "Ti -2.498 3.576 50.282", "Si -0.278 4.686 50.946", "Si -0.832 3.021 48.296", "Si -1.941 5.240 48.298", "Ti 0.277 6.351 53.073", "Si -1.943 5.241 52.583", "Si -0.278 4.686 55.065", "Si -1.388 6.906 55.065", "Ti 1.942 5.795 50.280", "Si 4.161 6.905 50.946", "Si 3.606 5.241 48.296", "Si 2.496 7.460 48.298", "Ti -0.833 3.022 53.073", "Si 2.496 7.461 52.583", "Si 4.161 6.906 55.065", "Si -2.498 3.576 55.065", "Ti -1.388 6.905 50.281", "Si 0.832 8.015 50.946", "Si 0.277 6.350 48.295", "Si -0.834 8.570 48.298", "Ti 1.387 9.680 53.073", "Si -0.833 8.570 52.583", "Si 0.832 8.016 55.065", "Si -0.278 10.235 55.065"], "doped": ["Si -1.582 3.877 7.809", "Ge 1.146 6.705 7.764", "Si -0.002 8.294 9.118", "Si -1.347 6.921 10.488", "Ge -2.709 5.556 9.065", "Ge -4.166 4.172 10.462", "Si -0.033 11.068 11.863", "Si -1.370 9.695 13.249", "Ge -2.752 8.308 11.857", "Ge 1.341 1.379 13.242", "Si -0.037 2.771 14.636", "Si 4.174 6.944 16.021", "Ge 2.797 5.550 14.629", "Ge 1.343 4.172 16.017", "Si -0.040 5.566 17.406", "Ge -2.756 2.793 17.406", "Si -1.583 9.426 7.809", "Ge 1.146 1.156 7.764", "Si -0.001 2.745 9.118", "Si -1.347 1.372 10.488", "Ge 2.839 5.557 9.065", "Ge 1.383 4.172 10.463", "Si -0.033 5.519 11.863", "Si -1.370 4.146 13.249", "Ge 2.797 8.308 11.857", "Ge 1.342 6.928 13.242", "Si -0.036 8.320 14.636", "Si -1.374 6.944 16.020", "Ge -2.752 5.550 14.628", "Ge 1.343 9.721 16.018", "Si -0.040 11.114 17.407", "Ge -2.756 8.341 17.405", "H -2.648 2.873 7.580", "H -1.130 4.266 6.449", "H 0.110 5.599 7.534", "H 1.552 7.171 6.367", "H -2.649 8.422 7.579", "H -1.129 9.815 6.449", "H -5.438 5.599 7.535", "H 1.552 1.621 6.367", "Si -1.377 4.190 18.793", "Ge 1.337 6.964 18.793", "Si -0.045 8.359 20.181", "Si -1.381 6.983 21.569", "Ge -2.759 5.586 20.180", "Ge 1.335 9.757 21.566", "Si 5.501 5.605 22.951", "Si -1.382 9.779 24.341", "Ge -2.763 8.377 22.958", "Ge 1.328 1.450 24.343", "Si -0.053 2.849 25.730", "Si -1.389 1.474 27.120", "Ge 2.784 5.623 25.731", "Ge 1.329 4.243 27.116", "Si -0.057 5.652 28.486", "Ge -2.766 2.861 28.523", "Si -1.378 9.737 18.793", "Ge 1.338 1.416 18.792", "Si -0.043 2.812 20.180", "Si -1.381 1.434 21.564", "Ge 2.788 5.584 20.179", "Ge 1.334 4.208 21.570", "Si -0.048 5.605 22.957", "Si -1.387 4.225 24.341", "Ge -2.762 2.828 22.952", "Ge 1.334 7.003 24.343", "Si -0.046 8.404 25.727", "Si -1.387 7.021 27.096", "Ge -2.772 5.616 25.729", "Ge 1.327 9.793 27.134", "Si 5.489 5.650 28.515", "Ge -2.763 8.403 28.493", "Si -1.379 4.283 29.883", "Ge 1.310 7.028 29.899", "Si -0.062 8.448 31.276", "Si -1.403 7.080 32.656", "Ge -2.770 5.648 31.292", "Ge 1.329 9.810 32.690", "Si -0.082 0.195 33.967", "Si 4.198 4.398 35.394", "Ge -2.738 8.414 34.146", "Ge 1.264 1.484 35.497", "Si 0.045 3.138 36.749", "Ge 2.731 5.605 36.937", "Si -1.403 9.807 29.884", "Ge 1.336 1.493 29.899", "Si -0.030 2.925 31.265", "Si -1.387 1.513 32.555", "Ge 2.744 5.620 31.283", "Ge 1.313 4.271 32.767", "Si -0.108 5.741 34.089", "Si -1.471 4.314 35.385", "Ge 2.809 8.361 34.014", "Ge 1.334 7.076 35.511", "Si 0.342 8.927 36.695", "Ge -3.306 5.153 36.787", "Ti 1.404 9.614 39.441", "Ti -0.831 8.541 43.496", "Si 1.389 9.650 44.098", "Si -0.829 8.528 38.683", "Si 0.838 7.967 41.465", "Si -0.268 10.190 41.461", "Ti -3.036 7.421 39.504", "Ti 0.281 0.764 43.486", "Si -3.051 7.423 44.089", "Si 0.260 0.729 39.195", "Si -3.599 5.757 41.459", "Si 0.835 2.429 41.474", "Ti -0.808 2.975 39.468", "Ti 2.497 7.435 43.495", "Si -0.830 2.985 44.095", "Si 2.537 7.376 38.912", "Si 4.161 6.865 41.475", "Si -2.493 3.535 41.458", "Ti 3.561 5.195 39.509", "Ti 1.389 4.099 43.506", "Si 3.609 5.214 44.092", "Si 1.384 4.119 38.390", "Si 3.045 3.536 41.461", "Si 1.944 5.752 41.474", "Ti 0.263 6.327 39.534", "Ti -1.939 5.201 43.495", "Si 0.278 6.323 44.085", "Si -1.928 5.217 38.818", "Si -0.270 4.654 41.461", "Si -1.388 6.873 41.473", "Ti -3.606 5.772 46.301", "Si -0.276 10.210 45.689", "Ti 3.054 3.554 46.299", "Si 0.836 2.439 45.687", "Ti -0.275 4.661 46.299", "Si -2.495 3.551 45.688", "Ti 4.163 6.882 46.301", "Si 1.943 5.774 45.682", "Ti 0.834 7.993 46.300", "Si -1.384 6.879 45.682", "Ti -0.277 10.224 50.284", "Si -3.607 5.787 50.948", "Si 1.388 9.663 48.301", "Si 0.279 0.785 48.302", "Ti -3.052 7.461 53.073", "Si 0.278 0.801 52.586", "Si -3.607 5.796 55.065", "Si 0.832 2.467 55.065", "Ti 0.833 2.456 50.283", "Si 3.051 3.568 50.948", "Si -3.051 7.443 48.299", "Si 1.389 4.114 48.299", "Ti 3.606 5.241 53.073", "Si 1.387 4.130 52.586", "Si 3.051 3.577 55.065", "Si 1.942 5.796 55.065", "Ti -2.496 3.566 50.285", "Si -0.277 4.678 50.948", "Si -0.831 3.004 48.299", "Si -1.939 5.224 48.301", "Ti 0.277 6.351 53.073", "Si -1.942 5.240 52.585", "Si -0.278 4.686 55.065", "Si -1.388 6.906 55.065", "Ti 1.943 5.785 50.283", "Si 4.162 6.897 50.948", "Si 3.608 5.225 48.300", "Si 2.497 7.444 48.301", "Ti -0.833 3.022 53.073", "Si 2.497 7.459 52.585", "Si 4.161 6.906 55.065", "Si -2.498 3.576 55.065", "Ti -1.387 6.895 50.284", "Si 0.832 8.007 50.947", "Si 0.278 6.333 48.299", "Si -0.832 8.554 48.300", "Ti 1.387 9.680 53.073", "Si -0.832 8.569 52.585", "Si 0.832 8.016 55.065", "Si -0.278 10.235 55.065", "H -1.011 2.386 37.632"]}, "run_times": ["r²SCAN relaxation in our DFT code, 37 runs (176 to 177 atoms): 302 to 1,195 s each on 16 vCPUs (AMD EPYC, Intel Xeon).", "search of the dopant's sites with the learned potential PET-MAD (176 atoms): 863 s on 16 vCPUs (AMD EPYC).", "r²SCAN single point in our DFT code, 22 runs (2 to 177 atoms): 5 to 892 s each on 16 vCPUs (AMD EPYC, Intel Xeon).", "r²SCAN relaxation in our DFT code, 7 runs (177 to 353 atoms): 294 to 812 s each on 32 vCPUs (AMD EPYC).", "HSE06 single point in our DFT code, 4 runs (176 to 177 atoms): 401 to 484 s each on 60 vCPUs (AMD EPYC, Intel Xeon).", "HSE06 single point in our DFT code, 4 runs (176 to 177 atoms): 143 to 217 s each on 32 vCPUs (AMD EPYC).", "r²SCAN single point in our DFT code, 4 runs (352 to 353 atoms): 255 to 575 s each on 32 vCPUs (AMD EPYC).", "r²SCAN band edges of a bulk crystal in our DFT code, 2 runs (4 atoms): 8 to 9 s each on 16 vCPUs (AMD EPYC).", "HSE06 band edges of a bulk crystal in our DFT code (4 atoms): 20 s on 16 vCPUs (AMD EPYC)."]}